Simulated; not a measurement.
{"formula": "YZr", "space_group": "Cmcm", "property": "electric field gradients and quadrupole couplings", "method": {"name": "r²SCAN", "program": "dft", "known_error": "In our tests on 74 crystals, 83 quadrupole couplings of various elements lay typically 10% from the measured ones, and within 25% four times in five, though small ones can be far off."}, "notes": ["The gradients are for atoms at rest. Vzz is the tensor's principal value of largest size. A coupling is the size of eQVzz/h, for the isotope's tabulated quadrupole moment Q (Stone, IAEA, INDC(NDS)-0833, 2021)."], "caution": "Some of these results are doubtful; see the notes after them.", "values": {"sites": {"Y": {"Vzz_1e21_V_per_m2": 1.49, "asymmetry": 0.71}, "Zr": {"Vzz_1e21_V_per_m2": -4.84, "asymmetry": 0.25, "Vzz_axis": "along a", "isotope": "91Zr", "quadrupole_coupling_size_MHz": 20.6, "highest_NQR_line_MHz": 6.1}}}, "structure": {"cell": {"a": 3.416, "b": 12.53, "c": 5.211}, "sites": [["Y", "4c", 0, 0.1734, 0.25], ["Zr", "4c", 0, 0.4485, 0.25]], "relaxed_in": "r²SCAN", "starting_structure": "a calculated one from the Alexandria database"}, "ground_state": {"method": "r²SCAN", "program": "dft", "energy_above_hull_meV_per_atom": 75, "magnetic_order": "none"}, "notes_on_the_results": {"notes": ["At Y, a coarser mesh of k-points may change the gradient by up to a quarter, or by 0.04 × 10²¹ V/m² where it is small.", "The remaining notes are on the crystal's structure and ground state.", "Another structure of this formula, one from OQMD in space group Pbcm, lies 10 meV per atom below the crystal."]}, "run_times": {"this_property": ["r²SCAN single point with electric field gradients, 2 runs (4 atoms): 8 s (3,600 k-points) and 22 s (8,910 k-points) on 16 vCPUs (AMD EPYC)."]}}